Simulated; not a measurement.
{"property": "core-level binding energies and their shifts (XPS)", "surface": "hydroxylated wurtzite ZnO(0001), with 5.6 bridging OH per nm²", "species": "InMe3 (trimethylindium), after a reaction on the surface. It is split into C2H6In (bonded to the surface's O) and CH3 (bonded to the surface's Zn). Within the adsorbate 1 In–C bond opened. Within the slab 6 Zn–O bonds opened.", "structure_from": "r²SCAN+rVV10 in our DFT code relaxed it, after a search with a learned potential. That search was for the whole adsorbate and met this product on the way, so other products may lie lower, and the barrier to it wasn't calculated. In that functional it lies at -2.18 eV from the clean slab and the free adsorbate.", "series": ["Core levels of the products of the adsorption of compounds of In on hydroxylated wurtzite ZnO(0001), with 5.6 bridging OH per nm², changing the ligands", "Core levels of the products of the adsorption of the compounds MMe3 on hydroxylated wurtzite ZnO(0001), with 5.6 bridging OH per nm², changing the central atom M", "Core levels of the products of the adsorption of InMe3 on hydroxylated (0001) faces of semiconductors, changing the compound", "Core levels of the products of the adsorption of InMe3 on hydroxylated crystalline oxides, changing the oxide"], "slab": "The slab was cut from the bulk crystal, with 4 bilayers, of which the lowest 2 are held. It has one OH for every two top Zn, at places that were sought with the learned potential PET-MAD and ranked in r²SCAN+rVV10. Its back has H on half of the O, which fills its bands. Here its cell has 21 H, 54 O, 48 Zn, In and 3 C in all, on 1.08 nm², which makes 0.92 of the added species per nm². The slab is undoped, so the field of the crystal's spontaneous polarisation isn't screened by carriers.", "definition": "A binding energy is the energy that takes one electron out of that atom's core shell, with the other electrons relaxed and the nuclei held, as in the main line of an X-ray photoelectron spectrum (XPS). It counts from the clean face's vacuum level, with the substrate's own lines held where they are on the clean face, as spectra are aligned in practice. A measured spectrum counts from the sample's Fermi level, and so lies several eV lower, so it's the distances between the lines here, the substrate's included, that compare with one. A shift is this line less the other, so that a positive one is a higher binding energy. Its initial-state part is the change in the depth of the shell's Kohn–Sham level without a hole, and its final-state part is the rest, which is negative where the hole is better screened. Satellites, multiplets and vibrations are left out.", "method": "Plane-wave PAW DFT in VASP 6.6.1, in r²SCAN, HSE06 and PBEsol, all on that one structure, with a cutoff of 450 eV, real-space projectors, Gaussian smearing of 0.05 eV, the Γ point, and the Coulomb kernel cut off across the vacuum. The PAW files are H, O, Zn, In_d and C. Each energy is the difference of two self-consistent total energies, with and without the hole (ΔSCF). The hole is spherical and has no spin, and the rest of the core is frozen. The runs have no spin. The electron leaves the slab. Our own classical correction turns the thin slab, with a hole in every cell, into a thick solid with one hole. It treats the hole as a charge in a layered dielectric (after Komsa and Pasquarello, Phys. Rev. Lett. 110, 095505, 2013), whose permittivity is the slab's own answer to a field in r²SCAN. With a hole the bands' fillings are held, with few or no empty bands, so VASP's warnings of too few bands and of their order are expected. The energy is minimised until a step gains under 3 meV, or for at most 16 steps (twice, if those still gain over 30), in PBEsol from the ground state's orbitals, and then in each other functional from the last one's. That aims at the state which grows out of the ground state, though where the hole pulls an empty level down, electrons can drift into it. Charges are Bader's, from critic2, and count the hole's own. They're only a rough guide to a shift, since a hole makes its atom's basin swell, and the border between two atoms of one element moves easily. So a species' gain of Bader electrons overstates what the hole draws from the slab, most of all where its atom is bonded to the surface. A bond here is a distance within about 0.4 Å of the sum of two covalent radii.", "scale": "The calculation gives only differences, so each functional is made to match one measured line of each element, which no shift depends on: In 3d5/2 at 443.9 eV from the Fermi level in indium (as given by the X-Ray Data Booklet), with HSE06 made to match r²SCAN on InMe3 gas instead; C 1s at 290.84 eV in CH4 gas (as given by Wang and Chong, 2025); Zn 2p3/2 at 1021.8 eV from the Fermi level in zinc (as given by the X-Ray Data Booklet), with HSE06 made to match r²SCAN on ZnMe2 gas instead; O 1s at 539.9 eV in H2O gas (as given by Ozaki et al., 2016). ", "known_errors": "Our lab check was on OH, water and small molecules on oxides, half of them on TiO₂. r²SCAN missed 14 measured shifts between two lines of one element in one sample by 0.30 eV on average, or 11% of their mean size (HSE06 by 0.31 eV and PBEsol by 0.29 eV), and by 1.1 at most, and had the right sign in 14 of the 14 of 0.2 eV or more. It missed 4 distances between lines of unlike elements by 0.34 eV on average, or 0.16% (HSE06 by 0.26 eV and PBEsol by 0.53 eV), and by 0.5 at most. That met our own marks. It had no case like this one, with such a species on this sort of substrate, so these values' errors may be larger. The scale of In and Zn is set in a metallic crystal, and carries over to other materials less well. On such scales r²SCAN's binding energies of gases were off from measurements by -0.1 to +0.1 eV for Sn, -1.2 to -0.3 eV for Ti, -1.1 to -0.3 eV for Cr, +0.3 to +0.4 eV for Fe and +0.2 to +0.9 eV for Co (at most 0.3%), and no other element was tested. A distance between such a line and another element's has that error too, and shifts between like compounds should be surer. On the molecules by which we chose the PAW files, r²SCAN's shifts differed on average from those of all-electron PySCF, whose whole core relaxes, by 0.04 eV for In (2%; 3 molecules; 0.08 eV in the final-state part alone), 0.05 eV for C (1%; 10 molecules; 0.03 eV in the final-state part alone), 0.14 eV for Zn (6%; 3 molecules; 0.29 eV in the final-state part alone) and 0.03 eV for O (2%; 8 molecules; 0.05 eV in the final-state part alone). In tests on a few insulators and semiconductors, a line moved by 0.03 eV on average and 0.16 at most with the holes twice as far apart, at the same coverage (21 holes, in PBEsol); by 0.03 eV on average and 0.10 at most with a thicker slab (9 holes, in PBEsol); by 0.01 eV on average and 0.08 at most with a finer k-mesh (15 holes, in PBEsol); by 0.03 eV on average and 0.13 at most with a cutoff of 600 eV and exact projectors (9 holes, in r²SCAN). Between our thin slabs of one compound, the distance of the substrate's own lines from each other varies by up to about 0.4 eV (0.7 in SrTiO₃). No shift of a surface species from a free molecule was checked against measurements, and such a one also has the error of the face's vacuum level. The lines are for this coverage, and include the field of the species in the other cells. In three PBEsol tests outside metals, a quarter of the coverage moved a line by 0.14 to 0.37 eV, or 14 to 27% of the species' change to the vacuum level. A line also depends on its structure: bonds 0.02 Å shorter moved one molecule's Hf 4f by 0.22 eV.", "substrate": {"about": "Its own lines are of a hole on one atom near the clean slab's middle, which is only 5 Å under its outermost atoms, moved by their initial-state shifts to the mean of that element's atoms there.", "doubt": "This polar slab has a field of its own, which tilted the inner levels by about 0.14 eV a bilayer in a PBEsol test of one ending. That lowers the top's lines against the substrate's own by roughly 0.2 eV, which isn't taken out, and can be most of a shift.", "binding_energy_eV": {"Zn 2p3/2": {"r²SCAN": 1024.07, "HSE06": 1024.06, "PBEsol": 1024.09}, "O 1s": {"r²SCAN": 533.28, "HSE06": 533.11, "PBEsol": 533.52}}, "standard_deviation_of_those_atoms'_levels_in_r²SCAN_eV": {"Zn": 0.13, "O": 0.07}, "electronic_permittivity_in_the_slab's_middle_in_r²SCAN": 4.7, "change_of_the_vacuum_level_from_the_clean_face's_in_r²SCAN_eV": 1.37}, "lines": [{"line": "In 3d5/2", "atom": "In1", "which_is": "In in C2H6In, bonded to 2 C, and to 2 O of the surface", "atoms_like_it_with_itself": 1, "bond_lengths_ang": {"C": [2.16, 2.17], "surface O": [2.15, 2.15]}, "height_over_the_clean_face's_outermost_heavy_atom_ang": 2.1, "binding_energy_eV": {"r²SCAN": 447.49, "HSE06": 447.46, "PBEsol": 447.52}, "shifts": [{"from": "free InMe3's In bonded to 3 C", "eV": {"r²SCAN": -3.0, "HSE06": -3.04, "PBEsol": -2.98}, "initial-state_part_in_r²SCAN_eV": -1.93, "final-state_part_in_r²SCAN_eV": -1.07}], "in_r²SCAN": {"bader_charge_without_and_with_the_hole_e": [1.48, 1.88], "species'_gain_of_bader_electrons_with_the_hole": 0.25, "correction_for_the_hole's_images_already_included_eV": 3.44}}, {"line": "C 1s", "atom": "C2", "which_is": "C in CH3, bonded to 3 H, and to Zn of the surface", "atoms_like_it_with_itself": 1, "bond_lengths_ang": {"H": [1.09, 1.09, 1.1], "surface Zn": [1.98]}, "height_over_the_clean_face's_outermost_heavy_atom_ang": 0.8, "binding_energy_eV": {"r²SCAN": 286.13, "HSE06": 286.06, "PBEsol": 286.3}, "shifts": [{"from": "free InMe3's C bonded to 3 H and In", "eV": {"r²SCAN": -3.22, "HSE06": -3.32, "PBEsol": -3.17}, "initial-state_part_in_r²SCAN_eV": -1.8, "final-state_part_in_r²SCAN_eV": -1.42}], "in_r²SCAN": {"bader_charge_without_and_with_the_hole_e": [-0.35, -1.17], "species'_gain_of_bader_electrons_with_the_hole": 0.37, "correction_for_the_hole's_images_already_included_eV": 3.15}}, {"line": "C 1s", "atom": "C3", "which_is": "C in C2H6In, bonded to 3 H and In", "atoms_like_it_with_itself": 2, "bond_lengths_ang": {"H": [1.09, 1.09, 1.09], "In": [2.16]}, "height_over_the_clean_face's_outermost_heavy_atom_ang": 3.5, "binding_energy_eV": {"r²SCAN": 286.87, "HSE06": 286.86, "PBEsol": 287.04}, "shifts": [{"from": "free InMe3's C bonded to 3 H and In", "eV": {"r²SCAN": -2.48, "HSE06": -2.53, "PBEsol": -2.43}, "initial-state_part_in_r²SCAN_eV": -1.48, "final-state_part_in_r²SCAN_eV": -1.0}], "in_r²SCAN": {"bader_charge_without_and_with_the_hole_e": [-0.38, -1.21], "species'_gain_of_bader_electrons_with_the_hole": 0.22, "range_of_the_like_atoms'_initial-state_shifts_from_this_one_eV": [0.0, 0.08], "correction_for_the_hole's_images_already_included_eV": 3.65}}, {"line": "Zn 2p3/2", "atom": "Zn4", "which_is": "surface Zn bonded to 3 O, and to C of the species", "atoms_like_it_with_itself": 1, "bond_lengths_ang": {"O": [1.97, 2.14, 2.14], "species C": [1.98]}, "height_over_the_clean_face's_outermost_heavy_atom_ang": -1.0, "binding_energy_eV": {"r²SCAN": 1024.0, "HSE06": 1023.95, "PBEsol": 1024.02}, "shifts": [{"from": "the substrate's own line", "eV": {"r²SCAN": -0.07, "HSE06": -0.11, "PBEsol": -0.07}, "initial-state_part_in_r²SCAN_eV": 0.17, "final-state_part_in_r²SCAN_eV": -0.24}], "in_r²SCAN": {"bader_charge_without_and_with_the_hole_e": [1.1, 1.67], "correction_for_the_hole's_images_already_included_eV": 2.96}}, {"line": "O 1s", "atom": "O5", "which_is": "surface O bonded to H and Zn, and to In of the species", "atoms_like_it_with_itself": 2, "bond_lengths_ang": {"H": [0.97], "Zn": [1.95], "species In": [2.15]}, "hydrogen_bonds": ["donated to O, 2.09 Å from the H"], "height_over_the_clean_face's_outermost_heavy_atom_ang": 0.6, "binding_energy_eV": {"r²SCAN": 534.25, "HSE06": 534.14, "PBEsol": 534.32}, "shifts": [{"from": "the substrate's own line", "eV": {"r²SCAN": 0.97, "HSE06": 1.03, "PBEsol": 0.79}, "initial-state_part_in_r²SCAN_eV": -0.09, "final-state_part_in_r²SCAN_eV": 1.06}], "in_r²SCAN": {"bader_charge_without_and_with_the_hole_e": [-1.32, null], "correction_for_the_hole's_images_already_included_eV": 3.19}}, {"line": "Zn 2p3/2", "atom": "Zn6", "which_is": "surface Zn bonded to 4 O", "atoms_like_it_with_itself": 4, "bond_lengths_ang": {"O": [1.96, 1.98, 2.01, 2.05]}, "height_over_the_clean_face's_outermost_heavy_atom_ang": -1.3, "binding_energy_eV": {"r²SCAN": 1024.52, "HSE06": 1024.56, "PBEsol": 1024.49}, "shifts": [{"from": "the substrate's own line", "eV": {"r²SCAN": 0.45, "HSE06": 0.5, "PBEsol": 0.4}, "initial-state_part_in_r²SCAN_eV": 0.26, "final-state_part_in_r²SCAN_eV": 0.19}], "in_r²SCAN": {"bader_charge_without_and_with_the_hole_e": [1.29, 1.86], "range_of_the_like_atoms'_initial-state_shifts_from_this_one_eV": [0.0, 0.1], "correction_for_the_hole's_images_already_included_eV": 2.92}}, {"line": "O 1s", "atom": "O7", "which_is": "surface O bonded to H and 2 Zn", "atoms_like_it_with_itself": 2, "bond_lengths_ang": {"H": [0.96], "Zn": [2.05, 2.06]}, "hydrogen_bonds": ["accepted from O, 2.09 Å from the H"], "height_over_the_clean_face's_outermost_heavy_atom_ang": 0.2, "binding_energy_eV": {"r²SCAN": 534.53, "HSE06": 534.44, "PBEsol": 534.63}, "shifts": [{"from": "the substrate's own line", "eV": {"r²SCAN": 1.25, "HSE06": 1.32, "PBEsol": 1.11}, "initial-state_part_in_r²SCAN_eV": 0.22, "final-state_part_in_r²SCAN_eV": 1.03}], "in_r²SCAN": {"bader_charge_without_and_with_the_hole_e": [-1.29, -0.81], "correction_for_the_hole's_images_already_included_eV": 3.05}}], "agreement_of_the_functionals": {"shifts_whose_sign_they_agree_on": 6, "shifts_whose_sign_they_disagree_on": 0, "other_shifts_within_0.1_eV_of_zero_in_one_or_more": 1, "their_mean_span": "0.13 eV, or 8% of the shifts' mean size"}, "clean_face's_top_atoms'_binding_energies_in_r²SCAN_eV": ["O bonded to H and 3 Zn, 0.0 Å deep: 534.63", "Zn bonded to 5 O, 1.1 Å deep: 1024.53", "Zn bonded to 4 O, 1.4 Å deep: 1024.38", "O bonded to 4 Zn, 1.7 Å deep: 533.29", "O bonded to 4 Zn, 2.1 Å deep: 533.06"], "structure": {"about": "In Å, with z along the outward normal. The atoms with lines are numbered, and the rest of the species and the slab's nearest atoms follow.", "cell_ang": [[11.174, 0.0, 0.0], [-5.587, 9.677, 0.0], [0.0, 0.0, 26.0]], "atoms": ["In1 0.00 0.00 0.00", "C2 3.78 0.01 -1.23", "C3 1.58 -0.04 1.48", "Zn4 2.96 0.00 -3.03", "O5 0.21 1.60 -1.43", "Zn6 2.80 3.35 -3.32", "O7 1.58 4.16 -1.89", "H 2.17 -0.96 1.38", "H 1.13 -0.02 2.47", "H 2.25 0.81 1.36", "H 3.52 0.90 -0.66", "H 4.88 -0.01 -1.30", "H 3.49 -0.86 -0.63", "C -2.14 0.04 0.38", "H -2.42 0.96 0.89", "H -2.67 -0.01 -0.56", "H -2.44 -0.80 1.01", "H 1.89 4.77 -1.22", "H 0.75 2.37 -1.20", "Zn 0.14 1.53 -3.38", "O 3.86 1.78 -3.82", "O 1.22 0.00 -3.96", "O 1.03 3.09 -4.15", "O 3.88 4.99 -3.77", "Zn 0.23 4.69 -3.36", "H 7.38 -1.66 -1.16", "H 7.40 1.65 -1.16", "O 3.86 -1.78 -3.82", "O 0.19 -1.60 -1.43", "O 7.40 -1.69 -2.12", "O 7.40 1.69 -2.13", "Zn -2.90 0.00 -3.26", "H 0.73 -2.37 -1.20", "Zn 5.75 -1.68 -3.40", "Zn 5.75 1.68 -3.39", "Zn 3.87 4.87 -5.81", "Zn 2.82 6.62 -3.38", "O 1.00 6.34 -4.08", "Zn 3.85 1.64 -5.80", "O -1.74 1.50 -3.96", "O 2.96 3.26 -6.52"]}, "run_times": ["the ground state of a slab in VASP, in PBEsol and then r²SCAN and then HSE06, with its answer to a field (127 atoms): 2,654 s on 16 vCPUs (AMD EPYC).", "a core hole of a slab in VASP, in PBEsol and then r²SCAN and then HSE06, 7 runs (127 atoms): 1,291 to 1,814 s each on 16 vCPUs (AMD EPYC, Intel Xeon)."]}